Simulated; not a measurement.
{"formula": "Y2Co5GaB2", "space_group": "P4/mbm", "property": "Bader charges", "method": {"name": "r²SCAN, with Bader's analysis of the density", "program": "our DFT code", "known_error": "In our tests on over 100 crystals, our DFT code's and VASP's mean charges of an element differed by 0.01 e in the median, and by about 0.3 e at most, in perchlorates, where our DFT code's match a calculation with all the electrons."}, "notes": ["Sites are numbered by element in the order of the structure's list, and are given only where an element's atoms differ by 0.05 e or more.", "A Bader charge is not an oxidation state: in a salt it's usually smaller, and in an alloy it also counts how the atoms share the space.", "Our own script averages the atoms' charges, and gives any maximum of the density on a bond between two like atoms of a non-metal or metalloid to those atoms.", "Electrons between the atoms, as in an electride, count as an atom's unless the density has a maximum there.", "The remaining notes are on the crystal's structure and ground state.", "r²SCAN puts the magnetic metals Cr, Fe and Co too low in energy beside many of their compounds, so one that has been made can seem unstable, most of all where that element is among its competing phases.", "r²SCAN can give a metal moments that are too large, or that the real one lacks, and can choose the wrong order."], "caution": "The crystal's structure or ground state is in some doubt; see the notes after the results.", "values": {"mean_charges_e": {"Y": 1.52, "Co": -0.34, "Ga": -0.07, "B": -0.63}, "charges_of_unlike_sites_e": {"Co1": -0.21, "Co2": -0.38}, "mean_basin_volumes_Å3": {"Y": 12.8, "Co": 12.8, "Ga": 15.3, "B": 8.8}}, "structure": {"cell": {"a": 9.024, "c": 3.013}, "sites": [["Y", "4g", 0.1783, 0.6783, 0], ["Co", "2c", 0, 0.5, 0.5], ["Co", "8j", 0.0679, 0.2276, 0.5], ["Ga", "2a", 0, 0, 0], ["B", "4g", 0.3821, 0.8821, 0]], "relaxed_in": "r²SCAN", "starting_structure": "a calculated one from the Alexandria database"}, "ground_state": {"method": "r²SCAN", "program": "our DFT code", "energy_above_hull_meV_per_atom": 141, "magnetic_order": "ferrimagnetic", "kind_of_order_is_decided_in_this_method": false}, "notes_on_the_results": {"notes": ["The remaining notes are on the crystal's structure and ground state.", "The magnetic order is undecided, since the lowest states are too close to rank with confidence."]}, "run_times": {"this_property": ["Our DFT code, r²SCAN single point with Bader charges (20 atoms, 352 k-points, spin-polarised): 4.9 min on 16 vCPUs (Intel Xeon)."]}}